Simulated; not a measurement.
{"formula": "BaNbSbO6", "space_group": "P-31c", "property": "point defect", "of": {"defect": "F on O's site"}, "method": {"name": "HSE06 supercell at one k-point, with the atoms held where r²SCAN left them after a search in PBEsol, and corrected for its size", "program": "VASP 6.6.1, with our DFT code for the band gap and the permittivities, and pydefect 0.10.1 for the correction"}, "notes": ["Charges from +1 to −1 were calculated, in a supercell of 72 atoms whose images lie 10.7 Å apart. There, at one mean-value k-point, away from Γ, VASP relaxed eleven defect structures with PBEsol, and then, with r²SCAN, the best at each charge that the defect held. A relaxation stops, often at its first step in the second functional, once it is predicted to gain under 4 meV more in the first or 8 meV in the second, and that gain is counted. One that runs out of steps may have up to 50 meV left. The size correction (after Kumagai and Oba) uses a static permittivity of 12.2 to 15.5 by axis.", "VASP then ran HSE06 on four of the defect's structures and on the perfect cell, with the atoms held. Those are the states that were stable in r²SCAN or might become so, and the hybrid hasn't tested any other charge. The valence-band top is the perfect cell's highest level, moved by r²SCAN's step from its k-point to the true top, and the gap of 4.2 eV is HSE06's by our DFT code. These values leave out spin–orbit coupling, which hardly changes the ground state's gap.", "Only the nearest neighbours are listed, so longer bonds may be left out.", "In such a compound of Nb, HSE06's gap may be too wide as well as too narrow, and the levels' depths err with it.", "The remaining notes are on the crystal's structure and ground state.", "In a wide-gap oxide of Ti, V, Nb, Ta, Mo or W, the gap in r²SCAN is typically 0 to 15% below the measured edge of absorption, by our tests."], "caution": "Some of these results are doubtful; see the notes after them.", "structure": {"cell": {"a": 5.368, "c": 11.401}, "sites": [["Ba", "2b", 0, 0, 0], ["Nb", "2c", "1/3", "2/3", 0.25], ["Sb", "2d", "2/3", "1/3", 0.25], ["O", "12i", 0.0012, 0.393, 0.6523]], "relaxed_in": "r²SCAN", "starting_structure": "a calculated one from the Alexandria database"}, "values": {"host_band_gap_eV": 4.21, "stable_charges": null, "transition_levels": [{"charges": "+1/-1", "above_valence_band_eV": null, "below_conduction_band_eV": null}]}, "ground_state": {"method": "r²SCAN", "program": "our DFT code", "energy_above_hull_meV_per_atom": 47, "magnetic_order": "none"}, "notes_on_the_results": {"notes": ["As the Fermi level rises through the gap, the defect's charge seems to go from +1 to −1. (+1/−1) isn't settled: at a charge of 0, the study in r²SCAN, with self-interaction taken out, traps its electron, and the hybrid binds it less than that study does, and by under 0.6 eV if at all, on a structure from that study. Whatever that state's energy, the charges +1 and −1 cross 3.61 eV above the valence-band top and 0.60 eV below the conduction-band bottom, so the donor level is at least that deep. The charge of −1 may not be stable at all, since the state at a charge of 0 may lie lower.", "Counting from the valence-band top, the study from r²SCAN's energies, in the same gap, has (+1/0) at 3.38 eV; (0/−1) unsettled at 3.77 eV. That study's energy at a charge of 0 isn't plain r²SCAN's, whose self-interaction tends to spread a carrier. The trapped electron's energy is taken from its orbital, as calculated in the same structure without that carrier. Not all of that study's levels are settled.", "At a charge of +1, it has 1 Sb at 2.10 Å, 1 Nb at 2.26 Å, 1 O at 2.49 Å and 1 Ba at 2.74 Å, where O had 1 Sb at 1.99 Å, 1 Nb at 2.00 Å, 1 O at 2.51 Å and 1 Ba at 2.73 Å. At a charge of −1, it has 1 Nb at 2.07 Å, 1 Sb at 2.58 Å and 1 Ba at 2.65 Å, where O had 1 Sb at 1.99 Å, 1 Nb at 2.00 Å and 1 Ba at 2.73 Å, and lies 0.7 Å off the site.", "With self-interaction taken out, the study in r²SCAN traps an electron 0.83 eV from the conduction-band bottom, at a charge of 0. Methods can differ by half an eV or more on such a carrier, even on one structure.", "These further numbers aren't settled. A state at a charge of 0 isn't counted, since a carrier is bound less than in r²SCAN with its self-interaction taken out. If it is counted, then by HSE06's own states, at +1, 0 and −1, the metastable (+1/0) lies 0.36 eV below the conduction-band bottom."], "on_the_method": {"known_error": "Twenty donors' levels were 0.13 eV from measured ones on average, but the eight deeper than 0.1 eV were 0.3 off and the worst 1.2."}}, "run_times": {"this_property": ["Our DFT code, r²SCAN single point (18 atoms, 48 k-points): 11 s on 4 vCPUs (AMD EPYC).", "Our DFT code, HSE06 single point (18 atoms, 32 k-points): 29 s on 16 vCPUs (AMD EPYC).", "Our DFT code, r²SCAN single point with band energies (18 atoms, 75 k-points, bands at 4 k-points): 9 s on 4 vCPUs (AMD EPYC).", "Our DFT code, r²SCAN DFPT Γ-point phonons, permittivity and Born charges with their ground state (18 atoms, 48 k-points, further k-points of its own for the field's response): 33 s on 16 vCPUs (AMD EPYC).", "pydefect, finite-size charge corrections, 19 runs: 2 to 3 s each on 4 vCPUs, summing to 44 s.", "Its runs, timed or not, include those on the perfect crystal, and the semilocal search for the defect's structures."]}}